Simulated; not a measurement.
{"formula": "MoC", "space_group": "P6_3/mmc", "property": "the elastic constants, and the bulk, shear and Young's moduli, in HSE06+D3", "method": {"name": "small strains in HSE06, starting from the crystal as relaxed in HSE06+D3", "program": "dft", "run_in": "HSE06+D3", "as_run": ["The DFT code strained the relaxed crystal in HSE06+D3. Its stresses are corrected for a coarse k-mesh by runs of r²SCAN+rVV10. r²SCAN+rVV10 has next to no gap there, so a second coarse mesh checks that correction."], "in_general": "The crystal is relaxed in HSE06, with D3 dispersion if its ground state is in HSE06+D3 or has layers, chains or molecules, and strained slightly along each independent direction, in its magnetic order. Each cell's atoms are relaxed on a coarse k-mesh, and r²SCAN's change of stress on a fine one corrects for that, except in magnetic, correlated or nearly gapless insulators. The moduli are Hill's means at 0 K. The DFT code relaxes the crystal and each strained cell's atoms, and gives the stresses. Our own scripts combine them and fit the constants.", "caveats": ["Those differ slightly, which adds to the error of any difference between the runs, and can by itself fail a check."]}, "notes": ["The DFT code strained the relaxed crystal in HSE06+D3. Its stresses are corrected for a coarse k-mesh by runs of r²SCAN+rVV10. r²SCAN+rVV10 has next to no gap there, so a second coarse mesh checks that correction."], "values": {"bulk_modulus_in_HSE06+D3_in_GPa": 397, "shear_modulus_in_HSE06+D3_in_GPa": 152, "Young's_modulus_in_HSE06+D3_in_GPa": 404}, "structure": {"cell": {"a": 2.974, "c": 10.409}, "sites": [["Mo", "4f", "1/3", "2/3", 0.6192], ["C", "2a", 0, 0, 0], ["C", "2c", "1/3", "2/3", 0.25]], "relaxed_in": "HSE06+D3", "starting_structure": "a calculated one from the Materials Project"}, "notes_on_the_results": {"notes": ["Elastic constants in GPa (atoms relaxed under strains of about 2%, x along a and y in the plane of a and b): C₁₁ = 609, C₁₂ = 186, C₁₃ = 369, C₃₃ = 544, C₄₄ = 168.", "A polycrystal, by Hill's mean: bulk modulus 397 GPa, shear modulus 152 GPa, Young's modulus 404 GPa, Poisson's ratio 0.33.", "With 300 k-points on the coarse mesh in place of 243, the bulk and shear moduli are 397 and 149 GPa, and single strains' stiffnesses move by up to 7%.", "Held at HSE06+D3's lattice and not its own, and with its atoms relaxed, r²SCAN+rVV10 gives a bulk modulus of 422 GPa and a shear modulus of 163 GPa."], "on_the_method": {"caveats": ["With 300 k-points on the coarse mesh in place of 243, the bulk and shear moduli are 397 and 149 GPa, and single strains' stiffnesses move by up to 7%."]}}, "run_times": {"this_calculation": ["r²SCAN+rVV10 relaxation in a fixed cell for the elastic constants, 5 runs (8 atoms, 3,703 k-points): from 19 s (3 steps) to 2.0 min (6 steps) on 16 vCPUs, summing to 5.0 min.", "HSE06+D3 relaxation in a fixed cell for the elastic constants, 4 runs (8 atoms, 243 k-points): from 51 s (4 steps) to 4.2 min (7 steps) on 16 vCPUs, summing to 10 min.", "r²SCAN+rVV10 single point for the elastic constants, 8 runs (8 atoms): from 5 s (243 k-points) to 6 s (300 k-points) on 4 vCPUs (AMD EPYC), summing to 44 s.", "r²SCAN+rVV10 single point for the elastic constants, 4 runs (8 atoms, 3,703 k-points): 6 to 24 s each on 16 vCPUs, summing to 47 s.", "HSE06+D3 single point for the elastic constants, 4 runs (8 atoms, 300 k-points): 20 to 78 s each on 16 vCPUs, summing to 3.6 min.", "Together these used 5.3 vCPU-hours."]}}